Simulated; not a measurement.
{"formula": "Ir7Sn4B3", "space_group": "P6_3/m", "property": "Bader charges", "method": {"name": "r²SCAN, with Bader's analysis of the density", "program": "our DFT code", "known_error": "In our tests on over 100 crystals, our DFT code's and VASP's mean charges of an element differed by 0.01 e in the median, and by about 0.3 e at most, in perchlorates, where our DFT code's match a calculation with all the electrons."}, "notes": ["Sites are numbered by element in the order of the structure's list, and are given only where an element's atoms differ by 0.05 e or more.", "A Bader charge is not an oxidation state: in a salt it's usually smaller, and in an alloy it also counts how the atoms share the space.", "Our own script averages the atoms' charges, and gives any maximum of the density on a bond between two like atoms of a non-metal or metalloid to those atoms.", "Electrons between the atoms, as in an electride, count as an atom's unless the density has a maximum there.", "The values leave out spin–orbit coupling."], "values": {"mean_charges_e": {"Ir": -0.58, "Sn": 0.84, "B": 0.22}, "charges_of_unlike_sites_e": {"Ir1": -0.07, "Ir2": -0.66, "Sn1": 0.66, "Sn2": 0.9}, "mean_basin_volumes_Å3": {"Ir": 17.8, "Sn": 17.0, "B": 6.4}}, "structure": {"cell": {"a": 9.301, "c": 5.653}, "sites": [["Ir", "2b", 0, 0, 0], ["Ir", "12i", 0.1242, 0.3552, 0.0009], ["Sn", "2c", "1/3", "2/3", 0.25], ["Sn", "6h", 0.5017, 0.0916, 0.25], ["B", "6h", 0.0371, 0.8268, 0.25]], "relaxed_in": "r²SCAN", "starting_structure": "a measured one from the Crystallography Open Database"}, "ground_state": {"method": "r²SCAN", "program": "our DFT code", "energy_above_hull_meV_per_atom": 0, "magnetic_order": "none"}, "run_times": {"this_property": ["Our DFT code, r²SCAN single point with Bader charges (28 atoms, 243 k-points): 37 s on 16 vCPUs (AMD EPYC)."]}}